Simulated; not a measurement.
{"film": "Ir", "face": "Ir(100)", "precursor": "IrCp(CO)2", "co_reactants": ["H2"], "abbreviations": {"CpH": "cyclopentadiene, C5H6", "Cp": "cyclopentadienyl, C5H5"}, "about": "A calculated cycle of thermal atomic layer deposition (ALD), in growth on one face of the film itself, so it says nothing of nucleation on another material. Its values are calculated, and use a measurement only where they say so. The precursor and the process may never have been tried, and volatility wasn't calculated. * marks an adsorbed species, (g) a gas and (s) a solid. Formulas show which atoms are joined, and no multiple bonds.", "caveat": "In rev-vdW-DF2's tests of this slab with Cl, CO and an adatom, a finer k-mesh than the energies' moved an energy of adsorption by up to 0.009 eV (0.5%), a wider cell (where the site was the same) by 0.02 eV (0.9%), and more held layers by 0.06 eV (3.3%), where the percentages are of those energies' mean size. This face is as it was cut. A real clean Ir(100) takes on a denser, nearly hexagonal top layer, which many adsorbates undo, and which wasn't calculated.", "series": ["Thermal ALD on Ir(100) with H2, in which the metal's precursor changes", "Thermal ALD on Ir(100) from IrCp(CO)2, in which the co-reactant changes", "Thermal ALD from IrCp(CO)2 and H2, in which the film or its face changes"], "conditions": "IrCp(CO)2 at 10 Pa for 2 s, then H2 at 100 Pa for 10 s, each followed by 5 s in vacuum.", "method": {"slab": "The slab was cut from the crystal at rev-vdW-DF2's lattice (a = 3.859 Å), and is 7.7 Å thick, with its lowest 60% of atoms held. In rev-vdW-DF2 its surface energy is 22% above that of the lowest face that was tried, (111).", "dft": "Plane-wave PAW DFT in our DFT code. Each adsorbed fragment and each step was calculated alone on a slab about 11 to 14 Å wide. Learned potentials proposed poses and paths, and rev-vdW-DF2 gave the structures and the adsorbates' harmonic vibrations. r²SCAN+rVV10, optB88-vdW and RPBE are single points on those. optB88-vdW is close kin to rev-vdW-DF2, so their agreement shows little. RPBE has no dispersion, and can leave a molecule unbound on those structures, which acts as a false barrier to its landing, so its kinetics means little for bulky precursors.", "network": "The steps were listed by rule: the loss of each ligand, the scissions of small fragments, chosen transfers of H and of ligands, and the ways to volatile products. A step outside that list may be faster. A metal complex or silane that any of our cycles doses is taken only in the pose in which it lands, even where a step makes it on the face. Some have a form that is lower by 0.2 to about 2 eV, so such a step can be far too slow. A larger ligand breaks down only by the one or two routes that a rough search with the learned potential PET-MAD found easiest, and takes H in one order. That choice matters: for one Ru precursor, adding other cycles' carbon fragments cut the growth 7 to 600 times, and the precursor's own deposition thousands of times.", "rates": "Harmonic transition-state theory, on the adsorbates' own modes less a saddle's lowest, with those under 50 cm⁻¹ raised to that, and ideal gases with their full entropy. There's no tunnelling, and equivalent paths count once. Diffusion and a molecule's landing in its adsorbed state are assumed to have no barrier. An atom joins or leaves a solid, with no barrier, as a bare adatom. On a flat face a lone one usually lies well above the solid, so the last ligand may leave more easily at a real step or island. A metal atom can also do so with one of the face's O, as at a kink, and in a further run with one halogen. Either can give etching, which may or may not be real. Where DFT's layers of a compound film's own elements, or of Al or Zn, gather into islands, atoms also pass straight between those and the solids, which can speed etching as well as growth, though a step's values are a lone adatom's. Other atoms first have to leave theirs.", "simulation": "Our own mean-field rate equations, with 15 sites a nm² and nothing fitted to measurements, ran from the clean face for up to 100 cycles. Residues can go on building up for thousands, so even a growth that isn't marked as still changing may later fall, or stop. By-products never return, one with a metal, Si or B but no C or H leaves no faster than its vapour pressure in that functional allows (where it isn't also a reactant, and the calculated solids and 100 Pa of O2 can make it up; RPBE's is often many powers of ten above the others', and can give false etching), and the face keeps its structure. In a cycle, residues stay on top and block the face, and a solid that their chemical potentials favour is only noted. The precursor was also run by itself, on the steps that all its cycles on this face share, and once more with its metal's carbides, nitrides, oxides and phosphides free to grow and one atomic layer of the film within reach. Any carbon of its own can also become graphite, with no barrier, in a third such run, and in no other. In those three its own O, and its N except on a nitride, are crowded as its other fragments are. No other solid has a surface of its own, so the model can miss the growth of an oxide that ends a real window. The cycles ended sooner only where they repeated exactly, or were very slow to integrate. Any others are marked as still changing if their deposit varied by over 5% plus 0.005 atoms a nm² in the last 30, unless they swing. A swing's mean can depend on the time steps. Bare foreign adatoms that are under 1e-20 a site name no solid, unless the face also holds islands of them, or bare carbon chains.", "crowding": "A fragment's binding weakens as in DFT's layers of it, or of one with the same two or more atoms other than H, and steeply beyond the densest, which a small cell can make too sharp for a large ligand. Any other, and NH3, is raised by the layer's spreading pressure times its van der Waals footprint, and if it's volatile by at most its binding. Any attraction in DFT's layers is left out, unless single atoms gather into islands. A gas with a calculated vapour pressure counts as volatile above 1e-4 Pa, a sharp switch that can itself start or stop the growth. Only this cycle's own layers lend their curves, so another cycle on this face may crowd the same fragment differently. A molecule that may lie on top of the layer takes almost no room, so one that evaporates slowly can pile up past a layer. A metal complex's saddle is raised as its reactants are, and any other by the mean of its two sides. There are no hydrogen bonds between unlike species, so NH3 and H2O are hindered too much. In 5678 of our rev-vdW-DF2 calculations of a fragment or a saddle in a layer of another, made after this rule was chosen, the mean rise was 0.52 eV, and 0.80 eV by this rule, whose mean error was 0.50 eV (77% of the rises' mean size). 40% of those layers were of O, CO, Cl or F, and 75% on pure metals. A full layer can jam, since a step's products need their whole size in it, which can give a false lack of growth. Growth can be very sensitive to those sizes: making one residue 7% smaller cut one cycle's a hundredfold, and giving fragments that differ only in H their own sizes, in place of one, moved some onsets by over 200 K, in several functionals alike. The model also assumes that H crowds only H, that bare metal atoms crowd only each other, that a co-reactant's own O, N, halogen, Si, B, Al or Zn species crowd only each other (but for O beside a halide or oxide precursor), and that all the rest crowd each other. In DFT's layers those groups do crowd each other. The assumption stands in for a real layer's defects and for reactions on top of it, so the groups' amounts can add up to more than a real face holds. One further run has a single group. Where a layer was calculated in two cells, and its lone fragment binds more strongly in the wider one than in the narrower, that gain is left out, as is any smaller repulsion."}, "checks_against_measurements": ["This model missed our pass mark against published processes (70% of each outcome right, and temperatures within 50 K, better than guessing their median and 75% in order). So did an earlier version, whose cases guided its changes. It ran at its own doses, on flat faces, and is fitted to no case, but wasn't built blind to any. Growth counted, self-limited or not, at any temperature that the paper tried, unless one foreign solid stayed favoured. The figures are rev-vdW-DF2's. Its new cases are too few for a pass. Of 6 processes that grew the metal, it grew it in 3, but all of those are just old cases with one more dose. In 6 that grew an oxide or a nitride, it grew no metal, but nothing else either. For 7 precursors, its temperatures of decomposition were a mean 219 K from the published ones (42% of the absolute temperature; +162 K with its sign), or 120 K (23%; +40 K) if their carbon can become graphite, against 85 K for guessing their median. Many of the published ones are only upper bounds, and one is disputed. On the old cases, which are no test of the changes, it grew the metal in 19 of the 24 that did (RPBE in 4, and rev-vdW-DF2 in 2 if every adsorbate crowds every other), and wrongly in 3 of the 11 that didn't. It was off by 78 K (16%; +58 K) in 18 lowest reported temperatures of growth, against 47 K for guessing, and by 267 K (50%; +255 K) in 8 of decomposition, or 126 K (24%; +37 K) with graphite, against 86 K. Temperatures outside 50 to 650 °C count as those ends, and without graphite 9 of the 15 precursors didn't decompose below 650 °C. Most of the processes that grew the metal burn the ligands of Ru, Rh or Ir, and none confirms the model's growth from a chloride, or of a silicide or an aluminide.", "The model also missed our pass mark on published processes for Co, Cu, Ni, Pt, W and four nitrides, with no silicide or aluminide among them. They were listed beforehand, but the model was then changed after runs on closely related cycles, and a few weren't calculated. In rev-vdW-DF2 it grew the metal in 13 of 15 that did (7 if every adsorbate crowds every other, and 4 in RPBE), though two of those were only a Cu precursor's own decomposition. The count stayed at 13 until more of nitrogen's steps were added, which made it 14, but that came after these results had been seen, so the gain is no test. It grew the metal in just 2 of 12 more that had been set aside as poorer tests. It grew a conducting nitride in 2 of 10 that did, and only from 450 °C. Of 28 that gave an oxide, another nitride or nothing, it wrongly grew the conductor in 11 (4 with that crowding), and nothing in 14. With O₂ or O₃ as the only co-reactant, all 12 processes of Co, Cu, Ni and W really gave oxides, but it gave the metal in 7. It was off by a mean 122 K (23% of the absolute temperature; +89 K with its sign) in 11 lowest reported temperatures of growth, most of all on the nitrides, against 79 K for guessing their median. In 11 temperatures of decomposition, many only bounds and none on Cu or Ni, it was off by 264 K (51%; +264 K), or 135 K (26%; +84 K) with graphite, against 66 K. Those figures count as 650 °C the 2 that didn't grow below that, and the 7 that didn't decompose (1 with graphite).", "Against the tabulated enthalpies of 26 whole reactions of 12 precursors (halides, carbonyls and RuO₄), for each molecule of precursor, the mean absolute error was 1.57 eV (47% of the mean size) in rev-vdW-DF2, 1.59 (47%) in r²SCAN+rVV10, 1.94 (57%) in optB88-vdW and 1.76 (52%) in RPBE. Every one was too far uphill in every method, so the methods' spread doesn't show this error. VASP repeated three of them in all but RPBE, and was a further 0.05 to 0.36 eV uphill (2% to 13% of the error). In rev-vdW-DF2, 93 differences between them of over 0.3 eV (5.1 on average) were 15% off, and 95% had the right sign. So rev-vdW-DF2 missed our pass mark (0.5 eV and 15%). For 3 that burn two precursors' ligands, the mean absolute error was 5.53 eV (8.9% of the mean size) in rev-vdW-DF2, 4.46 (7.1%) in r²SCAN+rVV10, 5.67 (9.1%) in optB88-vdW and 4.88 (7.8%) in RPBE. So rev-vdW-DF2 missed our pass mark (the same).", "Against 15 barriers of small molecules on Ru, Rh, Ir and NiAl, derived from measurements (three are those of functionals that match molecular beams, one of them RPBE), the mean absolute error was 0.41 eV (46% of the mean size) in rev-vdW-DF2, 0.50 (55%) in r²SCAN+rVV10, 0.35 (39%) in optB88-vdW and 0.16 (18%) in RPBE. On average rev-vdW-DF2 put the 7 from the gas 0.56 eV (77%) too low, the 5 splittings on the surface 0.29 eV (31%) too low and the 3 recombinations 0.28 eV (22%) too high. In rev-vdW-DF2, 29 differences between them of over 0.2 eV (0.87 on average) were 58% off, and 86% had the right sign. So rev-vdW-DF2 missed our pass mark (0.2 eV and 25%, with differences under 50% off and 85% right in sign). RPBE met it. Trends between faces are barely tested. No measured case had a halogen, a precursor or a large ligand, or was on Mo or a silicide.", "Against 9 binding energies of H, O and small molecules on Ru, Rh and Ir, derived from measurements, the mean absolute error was 0.33 eV (29% of the mean size) in rev-vdW-DF2, 0.49 (43%) in r²SCAN+rVV10, 0.33 (29%) in optB88-vdW and 0.29 (25%) in RPBE. In rev-vdW-DF2, all of them were too strong. RPBE's error is mostly that of NH₃ and two alkanes, which it binds too weakly or not at all. In rev-vdW-DF2, 7 differences between them of over 0.2 eV (0.61 on average) were 25% off, and 100% had the right sign. So rev-vdW-DF2 missed our pass mark (0.2 eV and 25%, with differences under 50% off and 85% right in sign). Trends between faces are barely tested. No measured case had a halogen, a precursor or a large ligand, or was on Mo or a compound."], "this_network": {"fragments": 69, "steps": {"with a saddle": 90, "with no saddle on their lowest proposed path": 2, "with an estimated top": 3, "dropped, since a fragment of theirs falls apart by itself": 1, "left out for want of a value": 1}, "layers": 12, "left_out": ["C2H5* → CH3* + CH2*"]}, "how_steps_are_given": "Each functional's list is the reaction energy and the barrier (electronic, in eV), and log10 of the rate constant per second at 200, 300 and 400 °C. All are for the bare face, and count from reactants that lie apart, so crowding changes them. A rate is the constant times each reactant's coverage, and a landing's is for one site at its dose's pressure. The bonds and the prefactor are rev-vdW-DF2's, and the prefactor goes with the electronic barrier at 300 °C. The lists of fastest steps rank only scissions, chosen transfers and desorption, and not additions or most other reverse steps, which may be faster.", "cycle": {"simulation": "rev-vdW-DF2's at 350 °C", "outcome": "self-limited growth", "its last cycle's balance for each Ir atom, to two figures, without traces but with side reactions, which an endless supply of gas can make huge": "IrCp(CO)2(g) + 7.1 H2(g) → Ir(s) + 0.17 C2H4(g) + 2 CO(g) + 4.6 CH4(g)", "route": "One closed route along that cycle's net flows, for one unit of Ir. Others run beside it, so its net reaction needn't be the balance.", "net": {"reaction": "IrCp(CO)2(g) + 15/2 H2(g) → Ir(s) + 2 CO(g) + 5 CH4(g)", "electronic energy, and free energy at 200, 300 and 400 °C with each gas at 1 bar, in eV": {"rev-vdW-DF2": [-4.83, -3.31, -3.21, -3.08], "r²SCAN+rVV10": [-5.48, -3.96, -3.86, -3.73], "optB88-vdW": [-4.86, -3.34, -3.24, -3.11], "RPBE": [-5.26, -3.74, -3.64, -3.51]}, "agreement": "The functionals agree on the sign at 300 °C, where they differ by up to 0.65 eV, or 19% of its mean size.", "by_other_methods": {"about": "Enthalpy at 298 K, partly from measurement. The gases and the solid's free atoms are in each method, in Gaussians, with rev-vdW-DF2's vibrations. The atoms condense by their elements' measured enthalpies of sublimation (CRC Handbook, 2000), and a compound forms from its elements in rev-vdW-DF2. It has no spin–orbit coupling, whose lowering of a heavy atom would put deposition further downhill. No rate or simulation uses it. Against the tabulated enthalpies of 12 reductions of gaseous halides and oxides by H₂, the mean absolute error was 0.46 eV (20% of the mean size) in ωB97M-V, 0.55 (23%) in ωB97M(2) and 0.35 (15%) in CCSD(T). So ωB97M-V missed our pass mark (0.5 eV and 15%). On the 26 reactions by which the slabs' methods were checked, the mean absolute error was 0.72 eV (21% of the mean size) in ωB97M-V, 0.85 (25%) in ωB97M(2) and 0.32 (9.4%) in CCSD(T). On the 3 that burn ligands, the mean absolute error was 1.68 eV (2.7% of the mean size) in ωB97M-V, 1.68 (2.7%) in ωB97M(2) and 0.32 (2.1%) in CCSD(T) (on the 1 that gave a value). No scored case had Rh or Ir.", "enthalpy_at_25_°C_eV": {"CCSD(T)": -4.38, "ωB97M-V": -4.79, "ωB97M(2)": -3.95}}}, "doses": [{"dose": "IrCp(CO)2", "sum": "IrCp(CO)2(g) → Ir(s) + 5/4 CHCCHC* + 2 CO(g) + 5/4 H2(g)", "steps": [{"step": "IrCp(CO)2(g) → IrCp(CO)2*", "rev-vdW-DF2": [-4.7, 0.0, 3.7, 3.6, 3.6], "r²SCAN+rVV10": [-5.28, 0.0, 3.7, 3.6, 3.6], "optB88-vdW": [-4.53, 0.0, 3.7, 3.6, 3.6], "RPBE": [-2.49, 0.0, 3.7, 3.6, 3.6]}, {"step": "IrCp(CO)2* → Ir(Cp)* + 2 CO*, with no saddle by assumption", "note": "Many starts of IrCp(CO)2* fell apart as they relaxed on the learned potential PET-MAD, so the simulation lets it split and rejoin with no saddle, beside any path that has one. DFT didn't test that.", "reaction_energy_eV": {"rev-vdW-DF2": -0.73, "r²SCAN+rVV10": -0.84, "optB88-vdW": -0.86, "RPBE": -1.46}}, {"step": "Ir(Cp)* → Ir(cyclo[CCHCHCHCH])* + H*", "rev-vdW-DF2": [0.17, 1.31, 0.0, 2.1, 3.6], "r²SCAN+rVV10": [0.06, 1.29, 0.2, 2.3, 3.7], "optB88-vdW": [0.31, 1.46, -1.6, 0.8, 2.4], "RPBE": [0.92, 1.86, -5.9, -2.8, -0.6], "bonds_at_the_saddle": "C–H 1.51 Å", "log10_prefactor": 13.6}, {"step": "Ir(cyclo[CCHCHCHCH])* → Ir* + cyclo[CCHCHCHCH]*", "rev-vdW-DF2": [0.23, 0.52, 7.5, 8.5, 9.2], "r²SCAN+rVV10": [0.31, 0.62, 6.4, 7.6, 8.4], "optB88-vdW": [0.17, 0.48, 8.0, 8.8, 9.5], "RPBE": [0.14, 0.48, 7.9, 8.8, 9.4], "bonds_at_the_saddle": "Ir–C 2.82 Å", "log10_prefactor": 13.1}, {"step": "cyclo[CCHCHCHCH]* → cyclo[CCCHCHCH]* + H*", "rev-vdW-DF2": [-0.08, 0.54, 8.5, 9.3, 9.9], "r²SCAN+rVV10": [-0.18, 0.5, 8.9, 9.7, 10.2], "optB88-vdW": [-0.03, 0.6, 7.8, 8.8, 9.4], "RPBE": [-0.08, 0.54, 8.4, 9.3, 9.9], "bonds_at_the_saddle": "C–H 1.51 Å", "log10_prefactor": 14.1}, {"step": "cyclo[CCCHCHCH]* → CCHCHCHC*", "rev-vdW-DF2": [-0.36, 0.94, 4.6, 6.3, 7.5], "r²SCAN+rVV10": [-0.5, 1.04, 3.5, 5.4, 6.8], "optB88-vdW": [-0.32, 0.83, 5.8, 7.3, 8.3], "RPBE": [-0.27, 0.72, 6.9, 8.2, 9.1], "bonds_at_the_saddle": "C–C 2.06 Å", "log10_prefactor": 14.5}, {"step": "CCHCHCHC* → CHCHC* + CHC*", "rev-vdW-DF2": [-0.04, 1.18, 1.4, 3.5, 4.9], "r²SCAN+rVV10": [-0.09, 1.25, 0.6, 2.8, 4.4], "optB88-vdW": [-0.02, 1.2, 1.1, 3.3, 4.8], "RPBE": [-0.06, 1.2, 1.2, 3.3, 4.8], "bonds_at_the_saddle": "C–C 2.04 Å", "log10_prefactor": 13.9}, {"step": "CHCHC* → CHC* + CH*", "rev-vdW-DF2": [-0.79, 1.01, 3.0, 4.8, 6.1], "r²SCAN+rVV10": [-0.9, 0.97, 3.4, 5.1, 6.3], "optB88-vdW": [-0.67, 1.04, 2.7, 4.5, 5.8], "RPBE": [-0.76, 1.05, 2.6, 4.5, 5.8], "bonds_at_the_saddle": "C–C 1.99 Å", "log10_prefactor": 13.7}, {"step": "CO* → CO(g)", "times": "2", "rev-vdW-DF2": [2.24, 2.24, -7.5, -3.5, -0.7], "r²SCAN+rVV10": [2.48, 2.48, -10.0, -5.6, -2.5], "optB88-vdW": [2.2, 2.2, -7.1, -3.2, -0.4], "RPBE": [1.87, 1.87, -3.6, -0.3, 2.0], "log10_prefactor": 16.2}, {"step": "CH* → C* + H*", "times": "1/2", "rev-vdW-DF2": [0.09, 1.03, 3.5, 5.2, 6.5], "r²SCAN+rVV10": [0.01, 1.06, 3.3, 5.0, 6.3], "optB88-vdW": [0.13, 1.09, 2.9, 4.8, 6.1], "RPBE": [0.14, 1.08, 3.0, 4.8, 6.1], "bonds_at_the_saddle": "C–H 1.46 Å", "log10_prefactor": 14.3}, {"step": "CH* + C* → CHC*", "times": "1/2", "rev-vdW-DF2": [0.58, 1.93, -7.6, -4.0, -1.4], "r²SCAN+rVV10": [0.71, 2.06, -8.9, -5.1, -2.4], "optB88-vdW": [0.47, 1.88, -7.0, -3.5, -1.0], "RPBE": [0.56, 1.91, -7.3, -3.8, -1.3], "bonds_at_the_saddle": "C–C 1.95 Å", "log10_prefactor": 13.0}, {"step": "2 CHC* → CHCCHC*", "times": "5/4", "rev-vdW-DF2": [0.23, 1.59, -4.1, -1.1, 1.0], "r²SCAN+rVV10": [0.32, 1.7, -5.3, -2.1, 0.1], "optB88-vdW": [0.22, 1.63, -4.5, -1.5, 0.7], "RPBE": [0.25, 1.61, -4.2, -1.2, 0.9], "bonds_at_the_saddle": "C–C 1.84 Å", "log10_prefactor": 12.9}, {"step": "2 H* → H2*, with no saddle by assumption", "times": "5/4", "note": "Many starts of H2* fell apart as they relaxed on the learned potential PET-MAD, so the simulation lets it split and rejoin with no saddle, beside any path that has one. DFT didn't test that.", "reaction_energy_eV": {"rev-vdW-DF2": 1.24, "r²SCAN+rVV10": 1.51, "optB88-vdW": 1.13, "RPBE": 1.04}}, {"step": "H2* → H2(g)", "times": "5/4", "rev-vdW-DF2": [0.05, 0.05, 11.7, 11.6, 11.6], "r²SCAN+rVV10": [0.07, 0.07, 11.5, 11.5, 11.4], "optB88-vdW": [0.06, 0.06, 11.5, 11.5, 11.5], "RPBE": [-0.03, 0.0, 12.6, 12.3, 12.2], "log10_prefactor": 12.1}, {"step": "Ir* → Ir(s)", "reaction_energy_eV": {"rev-vdW-DF2": -0.85, "r²SCAN+rVV10": -0.91, "optB88-vdW": -0.74, "RPBE": -0.7}}]}, {"dose": "H2", "sum": "5/4 CHCCHC* + 35/4 H2(g) → 5 CH4(g)", "steps": [{"step": "CHCCHC* → 2 CHC*", "times": "5/4", "rev-vdW-DF2": [-0.23, 1.36, -0.3, 2.1, 3.9], "r²SCAN+rVV10": [-0.32, 1.38, -0.5, 1.9, 3.7], "optB88-vdW": [-0.22, 1.4, -0.8, 1.7, 3.5], "RPBE": [-0.25, 1.36, -0.3, 2.1, 3.9], "bonds_at_the_saddle": "C–C 1.84 Å", "log10_prefactor": 14.1}, {"step": "H2(g) → H2*", "times": "35/4", "rev-vdW-DF2": [-0.05, 0.0, 5.8, 5.7, 5.7], "r²SCAN+rVV10": [-0.07, 0.0, 5.8, 5.7, 5.7], "optB88-vdW": [-0.06, 0.0, 5.8, 5.7, 5.7], "RPBE": [0.03, 0.03, 5.8, 5.7, 5.7]}, {"step": "H2* → 2 H*, with no saddle by assumption", "times": "35/4", "note": "Many starts of H2* fell apart as they relaxed on the learned potential PET-MAD, so the simulation lets it split and rejoin with no saddle, beside any path that has one. DFT didn't test that.", "reaction_energy_eV": {"rev-vdW-DF2": -1.24, "r²SCAN+rVV10": -1.51, "optB88-vdW": -1.13, "RPBE": -1.04}}, {"step": "CHC* + H* → C2H2*", "times": "5/2", "rev-vdW-DF2": [-0.21, 0.73, 5.1, 6.5, 7.4], "r²SCAN+rVV10": [-0.11, 0.81, 4.2, 5.8, 6.8], "optB88-vdW": [-0.27, 0.73, 5.1, 6.5, 7.4], "RPBE": [-0.26, 0.72, 5.2, 6.6, 7.5], "bonds_at_the_saddle": "C–H 1.47 Å", "log10_prefactor": 12.9}, {"step": "C2H2* → 2 CH*", "times": "5/2", "rev-vdW-DF2": [-0.46, 1.28, 0.3, 2.6, 4.2], "r²SCAN+rVV10": [-0.61, 1.28, 0.4, 2.7, 4.3], "optB88-vdW": [-0.34, 1.27, 0.4, 2.7, 4.3], "RPBE": [-0.44, 1.28, 0.3, 2.6, 4.2], "bonds_at_the_saddle": "C–C 2.02 Å", "log10_prefactor": 13.9}, {"step": "CH* + H* → CH2*", "times": "5", "rev-vdW-DF2": [0.81, 1.09, 1.9, 3.9, 5.3], "r²SCAN+rVV10": [0.95, 1.15, 1.2, 3.3, 4.8], "optB88-vdW": [0.68, 1.08, 1.9, 3.9, 5.3], "RPBE": [0.71, 1.07, 2.0, 4.0, 5.4], "bonds_at_the_saddle": "C–H 1.45 Å", "log10_prefactor": 13.4}, {"step": "CH2* + H* → CH3*", "times": "5", "rev-vdW-DF2": [0.41, 0.53, 7.2, 8.3, 9.0], "r²SCAN+rVV10": [0.46, 0.58, 6.7, 7.9, 8.7], "optB88-vdW": [0.39, 0.54, 7.2, 8.2, 9.0], "RPBE": [0.36, 0.51, 7.5, 8.5, 9.2], "bonds_at_the_saddle": "C–H 1.55 Å", "log10_prefactor": 12.9}, {"step": "CH3* + H* → CH4*", "times": "5", "rev-vdW-DF2": [0.41, 0.77, 5.6, 7.1, 8.2], "r²SCAN+rVV10": [0.62, 0.89, 4.2, 6.0, 7.3], "optB88-vdW": [0.26, 0.72, 6.0, 7.5, 8.5], "RPBE": [-0.02, 0.63, 7.0, 8.3, 9.3], "bonds_at_the_saddle": "C–H 1.43 Å", "log10_prefactor": 13.8}, {"step": "CH4* → CH4(g)", "times": "5", "rev-vdW-DF2": [0.14, 0.14, 11.2, 11.3, 11.3], "r²SCAN+rVV10": [0.2, 0.2, 10.6, 10.8, 10.9], "optB88-vdW": [0.18, 0.18, 10.8, 11.0, 11.1], "RPBE": [-0.11, 0.0, 13.0, 13.1, 13.1], "log10_prefactor": 12.6}]}]}, "competing_reactions": {"fastest_steps_of_each_reactant_and_ligand": {"IrCp(CO)2*": [{"step": "IrCp(CO)2* → Ir(Cp)* + 2 CO*, with no saddle by assumption", "values": "as above"}, {"step": "IrCp(CO)2* → IrCp(CO)* + CO*", "note": "Its lowest proposed path had no saddle. Any further barrier is the height of a pose on that path over the lowest one.", "rev-vdW-DF2": [-0.41, 0.11, 11.6, 11.8, 12.0], "r²SCAN+rVV10": [-0.47, 0.06, 12.1, 12.2, 12.3], "optB88-vdW": [-0.45, 0.1, 11.7, 11.9, 12.1], "RPBE": [-0.52, 0.11, 11.6, 11.8, 11.9], "log10_prefactor": 12.8}, {"step": "IrCp(CO)2* → Ir(cyclo[CCHCHCHCH])(CO)2* + H*", "rev-vdW-DF2": [-0.59, 0.69, 6.8, 7.9, 8.7], "r²SCAN+rVV10": [-0.71, 0.6, 7.7, 8.6, 9.3], "optB88-vdW": [-0.55, 0.77, 5.9, 7.2, 8.1], "RPBE": [-0.56, 0.7, 6.7, 7.8, 8.6], "bonds_at_the_saddle": "C–H 1.37 Å", "log10_prefactor": 13.9}, {"step": "IrCp(CO)2* → IrCp(CO)2(g)", "rev-vdW-DF2": [4.7, 4.7, -30.9, -22.2, -16.1], "r²SCAN+rVV10": [5.28, 5.28, -37.2, -27.4, -20.5], "optB88-vdW": [4.53, 4.53, -29.1, -20.7, -14.8], "RPBE": [2.49, 2.49, -7.4, -2.8, 0.4], "log10_prefactor": 19.1}], "H2*": [{"step": "H2* → 2 H*, with no saddle by assumption", "values": "as above"}, {"step": "H2* → H2(g)", "values": "as above"}], "(Cp)*": [{"step": "(Cp)* → CHCHCHCHCH*", "rev-vdW-DF2": [0.34, 0.94, 3.0, 4.7, 5.9], "r²SCAN+rVV10": [0.29, 0.91, 3.4, 5.0, 6.2], "optB88-vdW": [0.36, 0.99, 2.5, 4.3, 5.6], "RPBE": [0.38, 0.98, 2.6, 4.4, 5.6], "bonds_at_the_saddle": "C–C 1.98 Å", "log10_prefactor": 13.0}, {"step": "(Cp)* → cyclo[CCHCHCHCH]* + H*", "rev-vdW-DF2": [0.57, 1.29, 1.0, 3.2, 4.8], "r²SCAN+rVV10": [0.51, 1.31, 0.8, 3.0, 4.6], "optB88-vdW": [0.6, 1.32, 0.7, 2.9, 4.5], "RPBE": [0.62, 1.33, 0.7, 2.9, 4.5], "bonds_at_the_saddle": "C–H 1.62 Å", "log10_prefactor": 14.6}], "CO*": [{"step": "CO* → CO(g)", "values": "as above"}, {"step": "CO* → C* + O*", "rev-vdW-DF2": [0.7, 2.12, -10.3, -6.5, -3.8], "r²SCAN+rVV10": [0.64, 2.19, -11.0, -7.1, -4.3], "optB88-vdW": [0.81, 2.15, -10.7, -6.8, -4.0], "RPBE": [1.04, 2.48, -14.2, -9.7, -6.5], "bonds_at_the_saddle": "C–O 2.00 Å", "log10_prefactor": 12.1}]}, "the_precursor_alone": {"about": "One dose and purge of the precursor on the clean face at 400 °C, in rev-vdW-DF2's simulation.", "gases_given_off_less_taken_up_per_nm2": {"CO(g)": 6.9, "H2(g)": 4.3, "IrCp(CO)2(g)": -3.4, "C2H2(g)": 0.56, "CH2CHCCH(g)": 0.024}, "left_on_each_nm2": {"CHCCHC*": 3.6, "C*": 0.97, "C2*": 0.17}, "doubt": "For its gases to leave at 400 °C, the model's crowding has to weaken their binding: C2H2's by at least 1.2 eV. On a real face they may stay, or react in another way.", "one_of_its_routes": "IrCp(CO)2(g) → Ir(s) + 5/4 CHCCHC* + 2 CO(g) + 5/4 H2(g)", "steps": [{"step": "IrCp(CO)2(g) → IrCp(CO)2*", "values": "as above"}, {"step": "IrCp(CO)2* → Ir(Cp)* + 2 CO*, with no saddle by assumption", "values": "as above"}, {"step": "Ir(Cp)* → Ir(cyclo[CCHCHCHCH])* + H*", "values": "as above"}, {"step": "Ir(cyclo[CCHCHCHCH])* → Ir* + cyclo[CCHCHCHCH]*", "values": "as above"}, {"step": "cyclo[CCHCHCHCH]* → cyclo[CCCHCHCH]* + H*", "values": "as above"}, {"step": "cyclo[CCCHCHCH]* → CCHCHCHC*", "values": "as above"}, {"step": "CCHCHCHC* → CHCHC* + CHC*", "values": "as above"}, {"step": "CHCHC* → CHC* + CH*", "values": "as above"}, {"step": "CO* → CO(g)", "times": "2", "values": "as above"}, {"step": "CH* → C* + H*", "times": "1/2", "values": "as above"}, {"step": "CH* + C* → CHC*", "times": "1/2", "values": "as above"}, {"step": "2 CHC* → CHCCHC*", "times": "5/4", "values": "as above"}, {"step": "2 H* → H2*, with no saddle by assumption", "times": "5/4", "values": "as above"}, {"step": "H2* → H2(g)", "times": "5/4", "values": "as above"}, {"step": "Ir* → Ir(s)", "values": "as above"}]}, "by_thermodynamics": {"about": "Each reactant's most favourable overall reaction by itself or with the film, whatever its rate, among the calculated solids and this network's gases, by rev-vdW-DF2's free energy at 300 °C.", "IrCp(CO)2": {"reaction": "IrCp(CO)2(g) → Ir(s) + 19/4 C(s) + CO2(g) + 5/4 CH4(g)", "electronic energy, and free energy at 200, 300 and 400 °C with each gas at 1 bar, in eV": {"rev-vdW-DF2": [-3.67, -4.13, -4.22, -4.3], "r²SCAN+rVV10": [-3.79, -4.25, -4.34, -4.42], "optB88-vdW": [-3.68, -4.13, -4.22, -4.31], "RPBE": [-2.6, -3.05, -3.14, -3.23]}, "agreement": "The functionals agree on the sign at 300 °C, where they differ by up to 1.20 eV, or 30% of its mean size."}, "H2": "none"}, "decomposition_in_the_gas": {"method": "Single points in Gaussian bases in our DFT code, on PBE0-D3(BJ) structures, for the single steps that a search with the learned potential OrbMol-v2 found likeliest. Saddles have transition-state theory's rates, and bonds that break without one a ceiling, from rejoining at every collision. The rates are for 10 Pa of the vapour in 100 Pa of N2, and are forward ones alone, so less is lost where the products rejoin. Surfaces, chains and routes of several steps aren't counted, and can be far faster. Against 5 measured rates of silanes' and aluminium alkyls' eliminations at high pressure, the rates were off by a mean factor of 18.1 in ωB97M-V, 19.8 in PBE0-D3(BJ) and 86.0 in r²SCAN-D4. As free-energy barriers, in ωB97M-V, 8 differences between them of over 0.2 eV (0.68 on average) were 29% off, and 100% had the right sign. So ωB97M-V missed our pass mark (tenfold, with differences under 50% off and 85% right in sign). No transition metal's rate was checked, nor the slowing at low pressure. These rates aren't in the simulation.", "IrCp(CO)2": {"fastest_at_400_°C": "IrCp(CO)2 → IrCp(CO) + CO", "doubts": ["Some of these results are doubtful; see the notes after them."], "log10 of a ceiling on the calculated channels' forward rate per second at 200, 300 and 400 °C": {"ωB97M-V": [-11.3, -6.1, -2.4], "PBE0-D3(BJ)": [-14.3, -8.5, -4.5], "r²SCAN-D4": [-14.4, -8.6, -4.6], "ωB97M(2)": [-14.0, -8.3, -4.4], "CCSD(T)": [-12.7, -7.2, -3.4]}, "notes_on_the_results": {"doubts": ["The fastest channel, IrCp(CO)2 → IrCp(CO) + CO, needs a change of spin, so its real rate may be lower by many powers of ten."]}}, "H2": {"fastest_at_400_°C": "H2 → 2 H", "log10 of a ceiling on the calculated channels' forward rate per second at 200, 300 and 400 °C": {"ωB97M-V": [-39.8, -31.6, -25.8], "PBE0-D3(BJ)": [-38.0, -30.1, -24.5], "r²SCAN-D4": [-39.4, -31.3, -25.6], "ωB97M(2)": [-39.8, -31.6, -25.8], "CCSD(T)": [-40.2, -31.9, -26.1]}}}}, "simulated_growth": {"about": "Simulated every 25 °C. Growth is the metal's atoms a nm² in the last cycle, and counts from 0.15. It's unlimited, as in chemical vapour deposition, if it's over 30 or if a dose of the precursor by itself still deposits over a quarter as much after 200 to 1,900 s of it, on the shared steps, which lack any traps or routes that this cycle's add. That deposit may then still be changing, by tenfold or more. What one reactant deposits otherwise is named at about that share, and etching is a net loss of the metal. Such rates assume an endless supply of gas. Self-limited growth needn't be saturated, since the cycle may clear the residues that stop a reactant by itself. A window is where growth is self-limited, the metal's share of the deposit is within 9 at.% of the film's, the precursor doesn't go on depositing with its residues, and no foreign solid is named. One is named only if it's favoured at the end of every dose (in unlimited growth, of the precursor's), among the elements and the incomplete set of compounds, nearly all binary, that were calculated. The face also has to hold over one atom a nm² of each of its foreign elements, even if only in whole ligands, so a solid may be favoured within a window too. Of several, the one that gains most for each of its atoms is named, though another may be more stable. Wherever growth passed those tests as self-limited, up to five cycles were also run with the precursor's dose 100 times as long, and likewise with that of any co-reactant with Al or Zn. The precursor's part of a deposit is its metal, and that co-reactant's is all the rest. Unless that part was then under 4.5 atoms a nm², or under 7.5 times the usual growth, whole runs followed with the dose 10 and 100 times as long, and one that swings gives its mean. A rise from one length to the next is steep if each usual dose's length adds over 0.15 atoms a nm², and over a quarter of the usual growth. Growth doesn't count as self-limited where that part passes 45 atoms a nm² (80 for the precursor on a metal, with a co-reactant of Si or B, or with one of Al or Zn where the precursor alone deposits under 0.15) with or after a steep rise, even if it then levels off. Where the hundredfold dose gave under 45, but over 13.5 and over 22.5 times the usual growth, a dose 1,000 times as long was run too, which counts only if its own rise is steep. All those runs start from the clean face, which a longer dose can poison sooner, so a rise can be missed. The amounts are given up to 400 °C, and not for the further runs. All four functionals put every checked deposition from a halide, a carbonyl or RuO4 too far uphill, by about half of its enthalpy's mean size, so a lack of growth, or etching, may be false even where they agree.", "doubt": "As the precursor lands, a ligand already lets go of much of its hold on the metal, so its binding includes that, and its first barriers aren't those of the whole molecule. Whether a search finds such a form is partly chance, and can make similar precursors' binding differ by over 2 eV. The precursor's carbon has no sink in the model's main runs, so any that stays shuts the face, and limits the growth by assumption. A lack of deposition by the precursor alone, or a window's upper end, is therefore no sign that it's stable. In the other limit, if its carbon can also become graphite with no barrier, which may be too easy, the precursor alone first goes on depositing at 250 °C in rev-vdW-DF2. Only bare C atoms and chains become graphite, so any other fragments can jam the face, and delay that by over 100 K. Growth counts as self-limited at 625 to 650 °C in rev-vdW-DF2, but may not be saturated, since at up to 100 K less the deposit rises steeply with a longer dose.", "rev-vdW-DF2": {"outcomes": {"50 to 225 °C": "no growth of Ir", "250 °C": "self-limited growth, with solid C favoured", "275 to 575 °C": "self-limited growth", "600 °C": "growth; the deposit rises steeply with a longer dose of IrCp(CO)2, to several layers", "625 to 650 °C": "self-limited growth"}, "°C": [100, 150, 200, 250, 300, 350, 400], "Ir in a cycle": [0, 0, 0.015, 0.86, 1.6, 2.0, 2.4], "Ir from the precursor alone, with no sink for its carbon": [0.021, 0, 0, 0, 0, 0, 0], "Ir from the precursor alone, if its residues can form solids, and its carbon graphite, with no barrier": [0.021, 0, 0, 2.1, 4.1, 8.4, 53], "earlier_cycles_that_did_grow_where_the_last_doesn't,_if_ten_or_more": {"225 °C": 11}, "C left in broken ligands by its first dose": [10, 14, 17, 17, 17, 16, 16], "at_225_°C_where_the_cycles_give_no_growth": {"left_on_each_nm2": {"CHCCHC*": 4.1}, "most_limiting_step": "CHCCHC* → 2 CHC*, in the dose and purge of H2. Its barrier on the bare face is 1.36 eV. Made ten times faster both ways, it raises the growth a few cycles later from 0.023 to 0.05, the most of 15 tried that pile up no residue. Over the last 20 of 200 more cycles the mean growth is 0.05 with that haste, and 0.022 without."}}, "r²SCAN+rVV10": {"outcomes": {"50 to 225 °C": "no growth of Ir", "250 to 600 °C": "self-limited growth", "625 to 650 °C": "growth; the deposit rises steeply with a longer dose of IrCp(CO)2, to several layers"}, "°C": [100, 150, 200, 250, 300, 350, 400], "Ir in a cycle": [0.041, 0, 0.0055, 1.5, 2.4, 2.5, 2.6], "Ir from the precursor alone, with no sink for its carbon": [0.013, 0, 0, 0, 0, 0, 0], "Ir from the precursor alone, if its residues can form solids, and its carbon graphite, with no barrier": [0.013, 0, 0, 1.7, 3.6, 5.5, 25], "still_changing_in_the_last_cycle": "50 °C", "earlier_cycles_that_did_grow_where_the_last_doesn't,_if_ten_or_more": {"75 °C": 14}, "C left in broken ligands by its first dose": [9.7, 11, 17, 17, 17, 16, 16], "at_225_°C_where_the_cycles_give_no_growth": {"left_on_each_nm2": {"H*": 4.6, "CHCCHC*": 1.7, "CHCHCCHCH*": 1.1, "CHCHCCH*": 0.97}, "most_limiting_step": "None was confirmed. Making CHCHCCH* → C2H2* + CHC* ten times faster both ways raises the growth a few cycles later from 0.025 to 0.043, the most of 17 tried that pile up no residue, but that gain fades. Over the last 20 of 200 more cycles the mean growth is 0.033 with that haste, and 0.025 without. No other step was followed so long."}}, "optB88-vdW": {"outcomes": {"50 to 75 °C": "no growth of Ir", "100 °C": "no growth of Ir, with solid C favoured", "125 to 150 °C": "no growth of Ir", "175 °C": "self-limited growth", "200 to 225 °C": "no growth of Ir, with solid C favoured", "250 to 275 °C": "self-limited growth, with solid C favoured", "300 to 450 °C": "self-limited growth", "475 to 500 °C": "self-limited growth, with solid C favoured", "525 to 600 °C": "growth, with solid C favoured; the deposit rises steeply with a longer dose of IrCp(CO)2, to several layers", "625 to 650 °C": "unlimited growth, with solid C favoured"}, "°C": [100, 150, 200, 250, 300, 350, 400], "Ir in a cycle": [0, 0.046, 0.031, 0.93, 2.5, 2.8, 3.3], "Ir from the precursor alone, with no sink for its carbon": [0, 0.015, 0, 0, 0, 0, 0.026], "Ir from the precursor alone, if its residues can form solids, and its carbon graphite, with no barrier": [0, 0.015, 0, 0, 0, 2.0, 31], "earlier_cycles_that_did_grow_where_the_last_doesn't,_if_ten_or_more": {"200 °C": 13, "225 °C": 24}, "C left in broken ligands by its first dose": [6.9, 2.1, 5.7, 20, 20, 18, 16], "at_150_°C_where_the_cycles_give_no_growth": {"left_on_each_nm2": {"Ir(Cp)*": 3.4, "H*": 0.23, "CHCHCCHCH*": 0.18}, "most_limiting_step": "Ir(Cp)* → Ir(cyclo[CCHCHCHCH])* + H*, in the dose and purge of H2. Its barrier on the bare face is 1.46 eV. Made ten times faster both ways, it raises the growth a few cycles later from 0.046 to 0.22, the most of 7 tried that pile up no residue. Over the last 20 of 200 more cycles the mean growth is 0.11 with that haste, and 0.047 without."}}, "RPBE": {"outcomes": {"50 to 200 °C": "no growth of Ir", "225 to 300 °C": "no growth of Ir, with solid C favoured", "325 to 450 °C": "self-limited growth, with solid C favoured", "475 to 575 °C": "no growth of Ir, with solid C favoured", "600 to 625 °C": "no growth of Ir", "650 °C": "self-limited growth"}, "°C": [100, 150, 200, 250, 300, 350, 400], "Ir in a cycle": [0, 0, 0, 0, 0.12, 0.17, 0.18], "Ir from the precursor alone, with no sink for its carbon": [0, 0, 0, 0, 0.027, 0, 0], "Ir from the precursor alone, if its residues can form solids, and its carbon graphite, with no barrier": [0, 0, 0, 0, 0.039, 0.59, 4.3], "C left in broken ligands by its first dose": [0.46, 0.11, 0.035, 0.065, 0.24, 2.0, 7.1], "at_300_°C_where_the_cycles_give_no_growth": {"left_on_each_nm2": {"Ir(Cp)*": 3.1, "C*": 0.13, "CHCCHC*": 0.12}, "most_limiting_step": "Ir(Cp)* → Ir(cyclo[CCHCHCHCH])* + H*, in the dose and purge of H2. Its barrier on the bare face is 1.86 eV. Made ten times faster both ways, it raises the growth a few cycles later from 0.12 to 0.3, the most of 20 tried that pile up no residue. Over the last 20 of 200 more cycles the mean growth is 0.19 with that haste, and 0.12 without."}}, "rev-vdW-DF2, if every adsorbate crowds every other": {"50 to 150 °C": "no growth of Ir", "175 to 250 °C": "no growth of Ir, with solid C favoured", "275 to 375 °C": "self-limited growth, with solid C favoured", "400 to 525 °C": "self-limited growth", "550 to 650 °C": "growth; the deposit rises steeply with a longer dose of IrCp(CO)2, to several layers"}}, "one_simulated_cycle": {"about": "Cycle 4 of rev-vdW-DF2's simulation at 350 °C, on each nm². Only the largest amounts are given.", "doses": [{"dose": "IrCp(CO)2", "gases_given_off_less_taken_up": {"CO(g)": 3.9, "IrCp(CO)2(g)": -2.0, "H2(g)": 1.9, "C2H2(g)": 0.011}, "left_after_its_purge": {"C*": 2.9, "CHCCHC*": 2.6, "CCHCHCHC*": 0.14, "CHCHC*": 0.1}}, {"dose": "H2", "gases_given_off_less_taken_up": {"H2(g)": -16, "CH4(g)": 9.1, "C2H4(g)": 0.33, "CpH(g)": 0.014}, "left_after_its_purge": {"C*": 4.7}}]}, "simulated_window_up_to_400_°C": {"rev-vdW-DF2": "275 to 400 °C", "r²SCAN+rVV10": "250 to 400 °C", "optB88-vdW": "175 and 300 to 400 °C", "RPBE": "none", "agreement": "The functionals disagree on whether there is one.", "rev-vdW-DF2, if every adsorbate crowds every other": "400 °C", "rev-vdW-DF2, if the steps whose tops weren't found have no barrier": "275 to 400 °C", "what the precursor's own deposition leaves of each window if its carbon can also become graphite with no barrier": {"rev-vdW-DF2": "none", "r²SCAN+rVV10": "none", "optB88-vdW": "175 and 300 to 325 °C"}, "caveat": "Within rev-vdW-DF2's window, a long dose of the precursor by itself favours solid C. It might go on decomposing on that solid, which the model can't show, so a real window may end far lower.", "solids_within_a_cycle": "At 350 °C rev-vdW-DF2 favours solid C after IrCp(CO)2, by 1.36 eV an atom. The model keeps such atoms on top, for another dose to remove, so a real film may be less pure, or that solid.", "self-limited growth, without the window's other conditions": {"rev-vdW-DF2": "250 to 400 °C", "r²SCAN+rVV10": "250 to 400 °C", "optB88-vdW": "175 and 250 to 400 °C", "RPBE": "325 to 400 °C"}}}